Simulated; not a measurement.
{"formula": "YCu2Au4", "space_group": "I4/mmm", "property": "Bader charges", "method": {"name": "r²SCAN, with Bader's analysis of the density", "program": "our DFT code", "known_error": "In our tests on over 100 crystals, our DFT code's and VASP's mean charges of an element differed by 0.01 e in the median, and by about 0.3 e at most, in perchlorates, where our DFT code's match a calculation with all the electrons."}, "notes": ["A Bader charge is not an oxidation state: in a salt it's usually smaller, and in an alloy it also counts how the atoms share the space.", "Our own script averages the atoms' charges, and gives any maximum of the density on a bond between two like atoms of a non-metal or metalloid to those atoms.", "Electrons between the atoms, as in an electride, count as an atom's unless the density has a maximum there.", "The values leave out spin–orbit coupling."], "structure": {"cell": {"a": 6.889, "c": 5.184}, "sites": [["Y", "2a", 0, 0, 0], ["Cu", "4d", 0, 0.5, 0.25], ["Au", "8h", 0.2994, 0.2994, 0]], "relaxed_in": "r²SCAN", "starting_structure": "a calculated one from the Alexandria database"}, "values": {"mean_charges_e": {"Y": 1.89, "Cu": 0.29, "Au": -0.62}, "mean_basin_volumes_Å3": {"Y": 14.4, "Cu": 12.3, "Au": 21.0}}, "ground_state": {"method": "r²SCAN", "program": "our DFT code", "energy_above_hull_meV_per_atom": 52, "magnetic_order": "none"}, "notes_on_the_results": {"notes": ["The remaining notes are on the crystal's structure and ground state.", "The crystal's relaxation began in space group C2/m with 7 atoms in the primitive cell, and ended within 0.03 Å of the higher symmetry of space group I4/mmm."]}, "run_times": {"this_property": ["Our DFT code, r²SCAN single point with Bader charges (7 atoms, 720 k-points): 24 s on 4 vCPUs (AMD EPYC)."]}}